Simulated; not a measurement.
{"formula": "Mn2NiRh5B2", "space_group": "P4/mbm", "property": "Bader charges", "method": {"name": "r²SCAN, with Bader's analysis of the density", "program": "our DFT code", "known_error": "In our tests on over 100 crystals, our DFT code's and VASP's mean charges of an element differed by 0.01 e in the median, and by about 0.3 e at most, in perchlorates, where our DFT code's match a calculation with all the electrons."}, "notes": ["A Bader charge is not an oxidation state: in a salt it's usually smaller, and in an alloy it also counts how the atoms share the space.", "Our own script averages the atoms' charges, and gives any maximum of the density on a bond between two like atoms of a non-metal or metalloid to those atoms.", "Electrons between the atoms, as in an electride, count as an atom's unless the density has a maximum there.", "The remaining notes are on the crystal's structure and ground state.", "r²SCAN can give a metal moments that are too large, or that the real one lacks, and can choose the wrong order."], "structure": {"cell": {"a": 9.241, "c": 2.874}, "sites": [["Mn", "4g", 0.1774, 0.6774, 0], ["Ni", "2a", 0, 0, 0], ["Rh", "2c", 0, 0.5, 0.5], ["Rh", "8j", 0.0699, 0.2139, 0.5], ["B", "4g", 0.3721, 0.8721, 0]], "relaxed_in": "r²SCAN", "starting_structure": "a calculated one from the Alexandria database"}, "values": {"mean_charges_e": {"Mn": 0.97, "Ni": 0.14, "Rh": -0.44, "B": 0.05}, "mean_basin_volumes_Å3": {"Mn": 10.7, "Ni": 10.8, "Rh": 15.4, "B": 6.6}}, "ground_state": {"method": "r²SCAN", "program": "our DFT code", "energy_above_hull_meV_per_atom": 0, "magnetic_order": "ferrimagnetic"}, "run_times": {"this_property": ["Our DFT code, r²SCAN single point with Bader charges (40 atoms, 180 k-points, spin-polarised): 4.8 min on 16 vCPUs (Intel Xeon)."]}}